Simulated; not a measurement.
{"series": "H₂O through sheets with no defect", "what_changes": "the sheet", "about": "These values are gathered from the members' own records, and the series may have further members that aren't given here. A pair of members is compared in the methods that have both. The methods disagree on it if two put it in opposite orders, each by more than any stated margin, and it's otherwise too close to tell if one is within that margin. Signs are counted likewise. A percentage is null where the mean size is within the margin. Agreement between methods doesn't show that they're right.", "quantities": [{"quantity": "the highest saddle on the lowest way through that was found, over the free gas and the empty sheet (negative where it's no barrier to a molecule that comes from the gas), in eV", "methods_and_checks": ["Plane-wave PAW DFT in VASP 6.6.1, on a neutral, free-standing sheet. r²SCAN+rVV10 (in TaS₂ and NbS₂, rev-vdW-DF2) relaxed the minima and paths, which the learned potential PET-MAD-S 1.6 proposed, and the other functionals are single points at its structures. Energies are static, with no zero-point terms. This kind missed four of its five marks against measurements, in r²SCAN+rVV10, one of them only for want of two rates. The barriers out of bilayer silica's cage for Ar, Kr and Xe are 1% under, 11% over and 22% over those that we infer from release temperatures on Ru (Zhong et al., Adv. Funct. Mater. 29, 1806583), so their rise from Ar to Xe is 57% too steep. Ten wells on graphene are 19% deeper in all than values scaled from graphite's, and neon's twice as deep. Three wells' heights are within 4%. Of twelve measured limits on rates through perfect sheets, ten are met, and for two we have no rate. We found no measured barrier for a known vacancy, boundary or hole, so those are unchecked. The search can miss a lower path or minimum. Eight random cases were searched again, harder and from another seed: seven gave the same within 2 meV, and one a top 16% higher. In cells 1.8 times as large, three cases on graphene and h-BN had tops and wells within 7%. The other functionals are at the main one's lattice constant, so part of their spread is strain. In graphene and h-BN, RPBE gains about 0.8 eV for each Å by which the sheet's bonds lengthen in all, which can be most of a low barrier, and rev-vdW-DF2 a third of that. On the chalcogenides that turns the relaxations' noise into up to 0.01 eV, or all of helium's well. "], "members": [{"member": "hexagonal bilayer SiO₂", "r²SCAN+rVV10": 0.074, "HSE06+D3(BJ)": 0.242, "rev-vdW-DF2": 0.21, "RPBE+D3(0)": 0.346}, {"member": "monolayer 1H-MoS₂", "note": "There is no barrier to give, as the learned potential found no way on which the gas came through whole and left the sheet's atoms in their places. DFT didn't test that."}, {"member": "monolayer InSe", "note": "The well within the opening lies at 0.87 eV from the free guest in r²SCAN+rVV10's final single points on the coarser mesh, but at 0.75 on the quicker settings, so either the softer datasets matter that much, or one of those runs is in another state.", "r²SCAN+rVV10": 1.65, "HSE06+D3(BJ)": 1.72, "rev-vdW-DF2": 1.66, "RPBE+D3(0)": 1.91}], "agreement": {"margin": 0.05, "all methods": {"on_each_member's_sign": {"agree": 2, "disagree": 0}, "on_each_pair's_order": {"agree": 1, "disagree": 0}}, "HSE06+D3(BJ) against r²SCAN+rVV10": {"on_each_member's_sign": {"agree": 2, "disagree": 0}, "on_each_pair's_order": {"agree": 1, "disagree": 0}, "mean_difference": 0.119, "mean_absolute_difference_as_percent_of_the_mean_size": 13.8, "mean_absolute_difference_in_changes_between_members_as_percent_of_their_mean_size": 6.2}, "rev-vdW-DF2 against r²SCAN+rVV10": {"on_each_member's_sign": {"agree": 2, "disagree": 0}, "on_each_pair's_order": {"agree": 1, "disagree": 0}, "mean_difference": 0.073, "mean_absolute_difference_as_percent_of_the_mean_size": 8.5, "mean_absolute_difference_in_changes_between_members_as_percent_of_their_mean_size": 8.0}, "RPBE+D3(0) against r²SCAN+rVV10": {"on_each_member's_sign": {"agree": 2, "disagree": 0}, "on_each_pair's_order": {"agree": 1, "disagree": 0}, "mean_difference": 0.266, "mean_absolute_difference_as_percent_of_the_mean_size": 30.9, "mean_absolute_difference_in_changes_between_members_as_percent_of_their_mean_size": 0.8}}}, {"quantity": "the lowest unbonded minimum that was found at the opening before any hump of the way through, from above, over the free gas and the empty sheet (negative where it binds), in eV", "methods_and_checks": ["Plane-wave PAW DFT in VASP 6.6.1, on a neutral, free-standing sheet. r²SCAN+rVV10 (in TaS₂ and NbS₂, rev-vdW-DF2) relaxed the minima and paths, which the learned potential PET-MAD-S 1.6 proposed, and the other functionals are single points at its structures. Energies are static, with no zero-point terms. This kind missed four of its five marks against measurements, in r²SCAN+rVV10, one of them only for want of two rates. The barriers out of bilayer silica's cage for Ar, Kr and Xe are 1% under, 11% over and 22% over those that we infer from release temperatures on Ru (Zhong et al., Adv. Funct. Mater. 29, 1806583), so their rise from Ar to Xe is 57% too steep. Ten wells on graphene are 19% deeper in all than values scaled from graphite's, and neon's twice as deep. Three wells' heights are within 4%. Of twelve measured limits on rates through perfect sheets, ten are met, and for two we have no rate. We found no measured barrier for a known vacancy, boundary or hole, so those are unchecked. The search can miss a lower path or minimum. Eight random cases were searched again, harder and from another seed: seven gave the same within 2 meV, and one a top 16% higher. In cells 1.8 times as large, three cases on graphene and h-BN had tops and wells within 7%. The other functionals are at the main one's lattice constant, so part of their spread is strain. In graphene and h-BN, RPBE gains about 0.8 eV for each Å by which the sheet's bonds lengthen in all, which can be most of a low barrier, and rev-vdW-DF2 a third of that. On the chalcogenides that turns the relaxations' noise into up to 0.01 eV, or all of helium's well. "], "members": [{"member": "hexagonal bilayer SiO₂", "r²SCAN+rVV10": -0.201, "HSE06+D3(BJ)": -0.148, "rev-vdW-DF2": -0.15, "RPBE+D3(0)": -0.167}, {"member": "monolayer 1H-MoS₂", "r²SCAN+rVV10": -0.147, "HSE06+D3(BJ)": -0.17, "rev-vdW-DF2": -0.135, "RPBE+D3(0)": -0.152}, {"member": "monolayer InSe", "note": "The well within the opening lies at 0.87 eV from the free guest in r²SCAN+rVV10's final single points on the coarser mesh, but at 0.75 on the quicker settings, so either the softer datasets matter that much, or one of those runs is in another state.", "r²SCAN+rVV10": -0.159, "HSE06+D3(BJ)": -0.166, "rev-vdW-DF2": -0.134, "RPBE+D3(0)": -0.13}], "agreement": {"margin": 0.02, "all methods": {"on_each_member's_sign": {"agree": 3, "disagree": 0}, "on_each_pair's_order": {"agree": 0, "disagree": 1, "too_close_to_tell": 2}}, "HSE06+D3(BJ) against r²SCAN+rVV10": {"on_each_member's_sign": {"agree": 3, "disagree": 0}, "on_each_pair's_order": {"agree": 0, "disagree": 1, "too_close_to_tell": 2}, "mean_difference": 0.00767, "mean_absolute_difference_as_percent_of_the_mean_size": 16.4, "mean_absolute_difference_in_changes_between_members_as_percent_of_their_mean_size": 140.7}, "rev-vdW-DF2 against r²SCAN+rVV10": {"on_each_member's_sign": {"agree": 3, "disagree": 0}, "on_each_pair's_order": {"agree": 0, "disagree": 0, "too_close_to_tell": 3}, "mean_difference": 0.0293, "mean_absolute_difference_as_percent_of_the_mean_size": 17.4, "mean_absolute_difference_in_changes_between_members_as_percent_of_their_mean_size": 72.2}, "RPBE+D3(0) against r²SCAN+rVV10": {"on_each_member's_sign": {"agree": 3, "disagree": 0}, "on_each_pair's_order": {"agree": 1, "disagree": 0, "too_close_to_tell": 2}, "mean_difference": 0.0193, "mean_absolute_difference_as_percent_of_the_mean_size": 13.4, "mean_absolute_difference_in_changes_between_members_as_percent_of_their_mean_size": 72.2}}}]}